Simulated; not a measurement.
{"formula": "Mg2I3Br", "space_group": "C2/m", "property": "orbital make-up of the electronic states", "method": {"name": "r²SCAN+rVV10, with Löwdin's projections of the states", "program": "our DFT code", "known_error": "In our tests on 61 crystals, our DFT code and VASP agreed within 0.05 eV on a centre and 1 point on a share nine times in ten, but another choice of orbitals often changes a share by 10 to 60% of itself, and typically moves a centre by 0.1 eV, or by 0.3 for an early metal's d and 0.7 for a metal's p."}, "notes": ["Our DFT code projects the states on free atoms' orbitals, made orthogonal by Löwdin's method, and our own script averages over energy, so counts and shares are approximate.", "A shell's centre is the mean energy of the middle 80% of its filled states, over all its element's atoms, and its marks are the means around their 10% and 90% points. Its count includes its share of the bonds, so a formally empty shell has one too.", "Energies are from the valence-band top, and states are counted down to −17 eV. A shell may have gaps between its marks, so its centre is a mean and needn't be a level. Weight in a distant band can pull a mark far out, and the centre too.", "The shares of the highest filled and the lowest empty state are means over any states that are degenerate with them. Those within 0.3 eV can differ, since a flatter band nearby can outweigh that state.", "These states are calculated without spin–orbit coupling, which would split Br 4p and I 5p.", "The remaining notes are on the crystal's structure and ground state.", "The gap of a halide in r²SCAN+rVV10 is typically 25 to 35% too narrow, by our tests.", "With spin–orbit coupling a gap in r²SCAN+rVV10 is usually too narrow, so it needn't be nearer the real one than the gap without."], "caution": "Some of these results are doubtful; see the notes after them.", "values": {"filled_shells": {"I 5p": {"electrons_per_atom": 5.6, "centre_eV": -1.54, "lower_mark_eV": -3.3, "upper_mark_eV": -0.5}, "Br 4p": {"electrons_per_atom": 5.7, "centre_eV": -2.4, "lower_mark_eV": -3.6, "upper_mark_eV": -1.0}}, "shares_within_0.3_eV_of_the_valence_band_top_percent": {"I 5p": 94, "Br 4p": 5, "the rest": 1}, "shares_within_0.3_eV_of_the_conduction_band_bottom_percent": {"I 5p": 15, "Br 4p": 4, "the rest": 82}, "shares_of_the_highest_filled_state_percent": {"I 5p": 98, "Br 4p": 1, "the rest": 1}, "shares_of_the_lowest_empty_state_percent": {"I 5p": 14, "Br 4p": 4, "the rest": 82}}, "structure": {"cell": {"a": 17.895, "b": 4.087, "c": 14.067, "beta": 129.88}, "sites": [["Mg", "4i", 0.2497, 0, 0.1271], ["Mg", "4i", 0.2506, 0, 0.6283], ["I", "4i", 0.1242, 0, 0.1892], ["I", "4i", 0.3729, 0, 0.5537], ["I", "4i", 0.3733, 0, 0.0638], ["Br", "4i", 0.1483, 0, 0.7089]], "relaxed_in": "r²SCAN+rVV10", "starting_structure": "a calculated one from the Alexandria database"}, "ground_state": {"method": "r²SCAN+rVV10", "program": "our DFT code", "energy_above_hull_meV_per_atom": 12, "magnetic_order": "none"}, "notes_on_the_results": {"notes": ["The rest of the states lies in shells that aren't named, such as most elements' outer s, or in no orbital, as between the atoms. At the conduction-band bottom it is so large that the named shells are a poor description. Most metals' empty p shells aren't projected on, so their neighbours' counts and shares take in part of that weight."]}, "run_times": {"this_property": ["Our DFT code, r²SCAN+rVV10 single point with density of states (12 atoms, 7×7×7 k-mesh, 14×14×14 k-mesh for the density of states): 3.9 min on 16 vCPUs (Intel Xeon)."]}}